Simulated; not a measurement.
{"formula": "ErCuSb2", "space_group": "P4/nmm", "property": "Seebeck coefficient against doping and temperature", "of": {"carriers": "electrons"}, "method": {"name": "Boltzmann equation at a constant relaxation time, on r²SCAN's bands with spin–orbit coupling", "program": "VASP 6.6.1 and BoltzTraP2 26.3.1", "known_error": "In our tests on six undoped semimetals at 300 K, it had the wrong sign in four, and missed the measured coefficients by 9 to 177 μV/K. In later tests with our DFT code on ScAs and WSi₂, whose bands overlap by over 1 eV, it had the right signs, and missed their small coefficients by up to 7 μV/K. Our only test on a doped crystal whose bands overlap by over 0.1 eV in r²SCAN was Cu₃SbSe₄, which is really a semiconductor, and there it missed measured coefficients by up to 340 μV/K."}, "notes": ["The bands are VASP's, with its own PAW files, since our DFT code can't give spin–orbit coupling with the PAW files that we made to hold 4f in the core. So their gap without the coupling can differ from the ground state's.", "Each mass is that of one parabolic band with as many electrons and the same conductivity or Seebeck coefficient. Those are of the electrons alone, and count the undoped crystal's own among them.", "The values without an axis are for grains of all orientations side by side.", "While one sign of carrier conducts, the coefficient depends on how the relaxation time changes with energy, and not on its length. The second set of values has scattering in proportion to the density of states, which in doped crystals missed measurements by more, nearly always falling short, and sometimes had the wrong sign. Among undoped semimetals it had the measured sign in CoSi, NbP, NbAs, TaAs and ScAs, but on r²SCAN's bands not in Fe₂VAl.", "Doping only moves the Fermi level in the static crystal's bands, which is crude at 10²¹ per cm³. Phonon drag and polarons are left out, and whether the crystal can be so doped or so heated isn't calculated.", "The remaining notes are on the crystal's structure and ground state.", "Er is calculated as trivalent, with its 4f electrons held in the core, so their moment and levels are left out. Its PAW file is pslibrary's, regenerated with an added f projector that was set by agreement with VASP.", "The ground state's values with spin–orbit coupling are our DFT code's without it, plus the changes that VASP finds in r²SCAN, since our DFT code can't add it with our PAW files that hold 4f electrons in the core."], "caution": "Some of these results are doubtful; see the notes after them.", "values": {"seebeck_coefficient_microvolt_per_K": null}, "structure": {"origin_choice": 2, "cell": {"a": 4.236, "c": 9.958}, "sites": [["Er", "2c", 0.25, 0.25, 0.2519], ["Cu", "2a", 0.75, 0.25, 0], ["Sb", "2b", 0.75, 0.25, 0.5], ["Sb", "2c", 0.25, 0.25, 0.8394]], "relaxed_in": "r²SCAN", "starting_structure": "a calculated one from the Materials Project"}, "ground_state": {"method": "r²SCAN", "program": "our DFT code", "energy_above_hull_meV_per_atom": 9, "magnetic_order_without_4f_moments": "none"}, "notes_on_the_results": {"notes": ["The interpolation misses further points by about 17 meV, which is more than our check allows. So the figures are only a guide, and aren't counted as this crystal's values.", "The undoped crystal's own electrons and holes change the coefficient by 10 μV/K or more up to 10²¹ per cm³ at 300 K, up to 10²¹ at 600 K and up to 10²¹ at 900 K, and the second set's often at heavier doping and lower temperature too. Those values, of which some even have their sign reversed, hang on the overlap, and on giving electrons and holes the same relaxation time. r²SCAN can close a real gap.", "The bands have an overlap of 0.95 eV, against an overlap of 0.75 eV without spin–orbit coupling. A narrow gap or an overlap can change much with the method, and these results with it. The 4f electrons of Er are held in the core. That leaves out their moments, which would scatter the carriers, and their levels, which may lie in the gap and trap them.", "Within 0.3 eV of their bottom, the conduction bands have minima at a point near k = (0.45, 0, 0.06) (8 valleys) and at a point near k = (0.19, 0.19, 0.44) (8 valleys, in one spin–orbit branch, 0.30 eV higher). Here k is in the reciprocal axes of the conventional cell. Valleys with a barrier of under 15 meV between them count as one. Where the coupling parts the spins, a valley that is named for a point may lie beside it.", "BoltzTraP2 interpolated the bands from 681 k-points that symmetry leaves distinct, and misses further points in and around the overlap by about 17 meV.", "If the real crystal has a gap, even HSE06 may leave it too narrow or closed, since the structure was relaxed without one, which can move the bonds that set it.", "The undoped values hang on the overlap, and the coefficient above all on the assumption that electrons and holes have the same relaxation time.", "The highest power factor is sought among the dopings of 10¹⁷ to 10²¹ per cm³ that give the coefficient the carriers' own sign, and leave the Fermi level within 0.5 eV of the overlap. At 300, 600 and 900 K it is still rising at one of those limits. At 300, 600 and 900 K its coefficient is under 100 μV/K in size, so the carriers' own conduction of heat would leave a poor thermoelectric."]}, "run_times": {"this_property": ["VASP, r²SCAN single point, 2 runs (8 atoms): 93 s (32 k-points, light settings) and 7.0 min (256 k-points) on 4 vCPUs (AMD EPYC).", "VASP, r²SCAN single point with band energies (8 atoms, 256 k-points, bands at 85 k-points): 4.6 min on 16 vCPUs (AMD EPYC).", "VASP, r²SCAN+SOC single point with band energies, 4 runs (8 atoms, 294 k-points): from 19 min (bands at 40 k-points) to 78 min (bands at 264 k-points) on 16 vCPUs (AMD EPYC), summing to 3.4 h.", "BoltzTraP2, band interpolation and Boltzmann transport (8 atoms, 18 bands, 681 irreducible k-points): 24 s on 4 vCPUs (AMD EPYC).", "BoltzTraP2, band interpolation and search for valleys (8 atoms, 18 bands, 681 irreducible k-points): 19 s on 4 vCPUs (AMD EPYC).", "Together these used 56 vCPU-hours."]}}